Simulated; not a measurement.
{"formula": "Sc2Ir5ZnB2", "space_group": "P4/mbm", "property": "plasma frequency and Fermi velocity", "method": {"name": "r²SCAN", "program": "The DFT code and BoltzTraP2 26.3.1", "known_error": "In our tests on 28 metals, its plasma frequencies missed the measured ones by 13% in the median and were mostly too high, most of all in the magnets Fe and FeSn, at 1.7 and 2.6 times the measured."}, "notes": ["BoltzTraP2 interpolated the bands from 1344 irreducible k-points. The sums over the Fermi surface are at 300 K, without spin–orbit coupling. The plasma frequency is Drude's, unscreened. All electrons are taken to have one mean free path λ, which isn't calculated. Correlations that make electrons heavier are left out."], "structure": {"cell": {"a": 9.399, "c": 3.004}, "sites": [["Sc", "4g", 0.1772, 0.6772, 0], ["Ir", "2c", 0, 0.5, 0.5], ["Ir", "8j", 0.069, 0.2168, 0.5], ["Zn", "2a", 0, 0, 0], ["B", "4g", 0.3738, 0.8738, 0]], "relaxed_in": "r²SCAN", "starting_structure": "a calculated one from the Alexandria database"}, "values": {"plasma_frequency_eV": 3.02, "rms_fermi_velocity_1e5_m_per_s": 3.84, "resistivity_times_mean_free_path_1e-16_ohm_m2": 23.4, "lowest_plasma_frequency_eV": 2.5, "highest_plasma_frequency_eV": 3.85, "resistivity_times_mean_free_path_along_best_axis_1e-16_ohm_m2": 17.3, "resistivity_times_mean_free_path_along_worst_axis_1e-16_ohm_m2": 28.5}, "ground_state": {"method": "r²SCAN", "program": "dft", "energy_above_hull_meV_per_atom": 0, "magnetic_order": "none"}, "notes_on_the_results": {"notes": ["The plasma frequency is 2.50 eV in the ab plane and 3.85 along c, with a root mean square of 3.02. On their own k-mesh, these sums have 0.31 states per eV and atom at the Fermi level.", "The resistivity times λ is 28.5 × 10⁻¹⁶ Ω m² in the ab plane and 17.3 along c, with a harmonic mean of 23.4."]}, "run_times": {"this_property": ["r²SCAN single point with band energies, 10 runs (20 atoms, 162 k-points): from 9 s (bands at 45 k-points) to 46 s (bands at 540 k-points) on 16 vCPUs, summing to 5.3 min.", "BoltzTraP2, band interpolation and Boltzmann transport, 5 runs (20 atoms, 9 bands): from 4 s (45 irreducible k-points) to 14 s (1,344 irreducible k-points) on 4 vCPUs, summing to 31 s.", "Together these used 86 vCPU-minutes."]}}